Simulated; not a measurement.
{"formula": "Li3Mg2AuO6", "space_group": "C2/m", "property": "band gap", "method": {"name": "HSE06, without phonons or spin–orbit coupling, but for the values that name the coupling", "program": "dft", "known_error": "In our one test on a compound with trivalent Cu, Ag or Au, the mixed-valent AgO, HSE06's gap was a few tenths of an eV narrower than the measured one, though it often overstates other metals' gaps between d levels."}, "notes": ["If this gap lies between the filled and the empty d levels of Au, excitations within that shell can absorb light far below it.", "HSE06's band edges were sought on its k-mesh, at points where the ground state's bands lie at or near their edges, and where its own levels pointed to a narrower gap. So a place that symmetry doesn't fix is usually taken from those bands, and is only rough.", "The change that spin–orbit coupling makes to the gap is from HSE06 made self-consistent with it.", "Coordinates of k are in the reciprocal axes of the conventional cell."], "values": {"band_gap_eV": 3.57, "gap_type": "indirect", "valence_top_at": "near k = (0.52, 0, −0.55)", "conduction_bottom_at": "zone-boundary point k = (0, 1, 0.5)", "least_direct_gap_eV": 3.77, "least_direct_gap_at": "zone-boundary point k = (0, 1, 0.5)", "band_gap_with_spin_orbit_eV": 3.62, "least_direct_gap_with_spin_orbit_eV": 3.8}, "structure": {"cell": {"a": 5.169, "b": 8.963, "c": 5.141, "beta": 109.4}, "sites": [["Li", "2a", 0, 0, 0], ["Li", "4g", 0, 0.3432, 0], ["Mg", "4h", 0, 0.1671, 0.5], ["Au", "2d", 0, 0.5, 0.5], ["O", "4i", 0.2531, 0, 0.7308], ["O", "8j", 0.238, 0.3389, 0.7335]], "relaxed_in": "r²SCAN", "starting_structure": "a calculated one from the Alexandria database"}, "ground_state": {"method": "r²SCAN", "program": "dft", "energy_above_hull_meV_per_atom": 0, "band_gap_eV": 2.32, "band_gap_with_spin_orbit_eV": 2.36, "magnetic_order": "none"}, "notes_on_the_results": {"notes": ["In hindsight, the test on AgO probably shows no error of HSE06's."]}, "run_times": {"this_property": ["HSE06 single point with band energies, 2 runs (12 atoms): 5 s (36 k-points, bands at 2 k-points) and 17 s (100 k-points, bands at 7 k-points) on 16 vCPUs.", "HSE06+SOC single point with band energies (12 atoms, 36 k-points, bands at 2 k-points): 43 s on 16 vCPUs (Intel Xeon).", "Together these used 17 vCPU-minutes."]}}